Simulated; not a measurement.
{"formula": "ThPd3", "space_group": "P6_3/mmc", "property": "optical response and colour of a metal", "method": {"name": "r²SCAN", "program": "dft", "known_error": "In our tests on 21 metals, its reflectance near 633 nm missed the measured one by 4 percentage points in the median, but by 19 to 28 in copper, TiN and AuAl₂, and in an earlier test by 38 in VN."}, "notes": ["The spectrum is that of independent particles, without local fields or spin–orbit coupling. The free electrons' damping isn't calculated, but taken as 0.1 eV. The transitions between bands are smeared by 0.1 eV, and their lifetimes, which would smooth peaks and dips, are left out.", "A reflectance is a flat surface's at normal incidence, and the colour is that of its mirror reflection in daylight. They and ε are means over polarisations. The film is free-standing and has that mean ε, and the sunlight is AM1.5G. The sphere is far smaller than the wavelength, and a value for a range is a mean over photon energy.", "The lowest plasmon is taken as the first energy at which ε₁ rises through zero with an ε₂ under 2, or under 5 if that zero is sharp. The strongest peak of energy loss can lie far higher. Over 8 eV ε₁ often grazes zero, so the plasmon can be many eV wide, and another zero could have counted. Its energy hasn't been tested against measurement."], "values": {"unscreened_plasma_energy_of_free_electrons_eV": 3.11, "polarisation_of_plasmon_and_onset": "none, as they are those of the mean ε", "lowest_plasmon_eV": 10.95, "interband_onset_eV": null, "reflectance_percent": {"450 nm": 49, "550 nm": 48, "633 nm": 46, "650 nm": 46}, "permittivity_at_633_nm": {"ε1": 16, "ε2": 17}, "interband_ε2": {"0.5 eV": 12, "0.75 eV": 13, "1 eV": 10, "1.25 eV": 9.8, "1.5 eV": 13, "2 eV": 17, "3 eV": 22, "5 eV": 14}, "colour_CIELAB": {"L*": 75, "a*": 0, "b*": -1, "C*": 2}, "sunlight_absorbed_by_an_opaque_piece_percent": 54, "daylight_through_a_10_nm_film_percent": 22, "width_of_hyperbolic_range_eV": 0.0, "absorption_of_a_small_sphere_in_water_um2_per_um3": {"400 to 700 nm": 7.8, "700 to 1350 nm": 3.5}, "mean_interband_ε2_from_800_to_2500_nm": 12}, "structure": {"cell": {"a": 5.877, "c": 9.901}, "sites": [["Th", "2a", 0, 0, 0], ["Th", "2c", "1/3", "2/3", 0.25], ["Pd", "6g", 0.5, 0, 0], ["Pd", "6h", 0.8256, 0.6512, 0.25]], "relaxed_in": "r²SCAN", "starting_structure": "a calculated one from the Materials Project"}, "ground_state": {"method": "r²SCAN", "program": "dft", "energy_above_hull_meV_per_atom": 0, "magnetic_order": "none"}, "notes_on_the_results": {"notes": ["The free electrons' plasma energy is 3.11 eV (3.1 across c and 3.2 along c). The mean ε₁ first rises through zero at 0.59 eV, but with an ε₂ of 19 that is too damped to count as a plasmon. The lowest zero that is sharp, or has little loss, is the plasmon at 10.95 eV.", "Up to 8 eV, the mean ε₂ of the transitions between bands has local peaks of 14 at 0.6 eV and 22 at 3.0 eV. It is already over 1 at 0.3 eV, the lowest energy that is looked at, so no onset is given. A clear window, in which it stays under 1 just above the plasmon, is looked for only where the plasmon lies under 5 eV.", "At 633 nm, depending on the polarisation, it reflects 49% across c and 41% along c, a contrast of 8 points.", "The absorption of a small sphere of it in water has no strong, clear peak between 0.5 and 5 eV, but rises to 37 μm² per μm³ by 5 eV. The sphere's plasmon needs ε₁ near −3.5 and a small ε₂.", "From 4.11 eV to 4.58 eV, ε₁ is negative for one polarisation and positive for another, and that is the widest of several such stretches. But to count as hyperbolic it has to be larger in size than ε₂ in both, and no such range is 0.05 eV wide. Within that stretch it comes nearest at 4.20 eV, where ε is 1.6 + 13i across c and −0.91 + 16i along c."]}, "run_times": {"this_property": ["r²SCAN single point with independent-particle optics (16 atoms, 320 k-points, 328 bands, k·p interpolation between the k-points): 5.8 min on 4 vCPUs (AMD EPYC)."]}}